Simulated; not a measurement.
{"series": "Fe on Si's site in ordered SiGe, at each charge, as a scatterer of heat", "what_changes": "the charge", "about": "These values are gathered from the members' own records, and the series may have further members that aren't given here. A pair of members is compared in the methods that have both. The methods disagree on it if two put it in opposite orders, each by more than any stated margin, and it's otherwise too close to tell if one is within that margin. Signs are counted likewise. A percentage is null where the mean size is within the margin. Agreement between methods doesn't show that they're right.", "quantities": [{"quantity": "the thermal resistivity that 1e20 defects per cm³ add at 300 K, in m K/kW", "methods_and_checks": ["Each value is from VASP's force constants in that method, our T-matrix for one defect, and phono3py's Boltzmann equation, with our own sum over the three lowest branches. HSE06 and PBEsol take part of their force constants from r²SCAN, so the three aren't independent. Scattering by free carriers is left out, and for dopants that give them the measured added resistivity is typically four times r²SCAN's. For other impurities r²SCAN's is typically off by a factor of 1.6, either way. Both missed our pass mark of 1.5. Defects nearly always lower the conductivity, so the tally of signs says little here."], "members": [{"member": "a charge of −1", "r²SCAN": 9.45, "HSE06": 10.8, "PBEsol": 12.4}, {"member": "a charge of −2", "r²SCAN": 12.6, "HSE06": 13.2}], "agreement": {"all methods": {"on_each_member's_sign": {"agree": 2, "disagree": 0}, "on_each_pair's_order": {"agree": 1, "disagree": 0}}, "HSE06 against r²SCAN": {"on_each_member's_sign": {"agree": 2, "disagree": 0}, "on_each_pair's_order": {"agree": 1, "disagree": 0}, "mean_difference": 0.975, "mean_absolute_difference_as_percent_of_the_mean_size": 8.8, "mean_absolute_difference_in_changes_between_members_as_percent_of_their_mean_size": 23.8}}}, {"quantity": "the fall in the conductivity, as a mean over directions, at 300 K with 1e20 defects per cm³, in per cent", "methods_and_checks": ["Each value is from VASP's force constants in that method, our T-matrix for one defect, and phono3py's Boltzmann equation, with our own sum over the three lowest branches. HSE06 and PBEsol take part of their force constants from r²SCAN, so the three aren't independent. Scattering by free carriers is left out, and for dopants that give them the measured added resistivity is typically four times r²SCAN's. For other impurities r²SCAN's is typically off by a factor of 1.6, either way. Both missed our pass mark of 1.5. Defects nearly always lower the conductivity, so the tally of signs says little here."], "members": [{"member": "a charge of −1", "r²SCAN": 54.7, "HSE06": 59.1, "PBEsol": 57.0}, {"member": "a charge of −2", "r²SCAN": 61.7, "HSE06": 63.7}], "agreement": {"margin": 1.0, "all methods": {"on_each_member's_sign": {"agree": 2, "disagree": 0}, "on_each_pair's_order": {"agree": 1, "disagree": 0}}, "HSE06 against r²SCAN": {"on_each_member's_sign": {"agree": 2, "disagree": 0}, "on_each_pair's_order": {"agree": 1, "disagree": 0}, "mean_difference": 3.2, "mean_absolute_difference_as_percent_of_the_mean_size": 5.5, "mean_absolute_difference_in_changes_between_members_as_percent_of_their_mean_size": 34.3}}}, {"quantity": "the guest's mean stiffness against being moved alone, as a change in per cent from that of the atom that it replaces", "methods_and_checks": ["Each value is from VASP's force constants in that method, our T-matrix for one defect, and phono3py's Boltzmann equation, with our own sum over the three lowest branches. HSE06 and PBEsol take part of their force constants from r²SCAN, so the three aren't independent. Scattering by free carriers is left out, and for dopants that give them the measured added resistivity is typically four times r²SCAN's. For other impurities r²SCAN's is typically off by a factor of 1.6, either way. Both missed our pass mark of 1.5."], "members": [{"member": "a charge of −1", "r²SCAN": -24.0, "HSE06": -28.0, "PBEsol": -20.0}, {"member": "a charge of −2", "r²SCAN": -18.0, "HSE06": -23.0}], "agreement": {"margin": 2.0, "all methods": {"on_each_member's_sign": {"agree": 2, "disagree": 0}, "on_each_pair's_order": {"agree": 1, "disagree": 0}}, "HSE06 against r²SCAN": {"on_each_member's_sign": {"agree": 2, "disagree": 0}, "on_each_pair's_order": {"agree": 1, "disagree": 0}, "mean_difference": -4.5, "mean_absolute_difference_as_percent_of_the_mean_size": 21.4, "mean_absolute_difference_in_changes_between_members_as_percent_of_their_mean_size": 16.7}}}]}